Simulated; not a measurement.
{"material": "A free film of rutile (P4₂/mnm) TiO2 with (110) faces, 6 layers of cations thick, in a 2×1 cell, at its crystal's own lattice, bare, doped with 1 × (2 Nd for Ti and 1 O vacancy) in the cell", "series": ["A free film of rutile (P4₂/mnm) TiO2 with (110) faces, 6 layers of cations thick, in a 2×1 cell, at its crystal's own lattice, bare, doped with 1 × (a dopant's neutral group) in the cell. What changes is the dopant.", "A free film of TiO2, 6 layers of cations thick, with 4 in each, at its crystal's own lattice, doped with 1 × (2 Nd for Ti and 1 O vacancy) in the cell. What changes is the phase and its face."], "method": "Plane-wave PAW DFT in VASP 6.6.1, with static nuclei and a 600 eV cutoff, on a neutral periodic film of Ti22Nd2O47 with 14 Å of vacuum and a dipole correction. It was cut from the crystal's r²SCAN+rVV10 structure (indexed on a cell of 4.584, 4.584 and 2.951 Å at 90.0°, 90.0° and 90.0°), with a face of 5.901 × 6.483 Å at 90.0°. The 4f shell of Nd is held in the core. Energies are on a 2×1 k-mesh that is shifted off Γ. Levels are on a 2×2 one with Γ, which can miss a band's edge, and so are HSE06's energies, as differences from r²SCAN+rVV10's. One-shot HSE06 is HSE06's energy and levels on r²SCAN+rVV10's orbitals, without self-consistency. There is no vibrational energy, substrate or electrode. The cell has 24 cation sites, 4 in each layer, so the dopants aren't dilute. At each depth the learned potential PET-MAD, with an electrostatic term of ours, searched their sites and surroundings, from the undoped film's r²SCAN+rVV10 structure. The dopants stay in the named layers of cations, or for an anion beside them, and anything that only balances their charge may lie about a layer further. The middle is only 2 layers under a face's, so it isn't the bulk. It is both central layers, which dopants may share, so the sign of the vacuum's step there can depend on which the search took. r²SCAN+rVV10 relaxed the lowest few, with every atom free and steps from PET-MAD, and the other functionals' values are single points on the lowest that keeps the phase, or failing that the lowest. For the solution energy the undoped film takes up 2 cations of hexagonal Nd2O3 and gives off 2 cations of rutile TiO2. By our own mark, a doped film keeps its phase if the bonds of the half of its cations that lie furthest from the dopants are, as vectors, within 0.16 Å of the undoped film's on average.", "known_errors": ["r²SCAN+rVV10's segregation energies, against 4 estimated from annealed surfaces (Y in ZrO2 and Al2O3, Ca in MgO and Mg in Al2O3): 143% off on average (our mark is 50%), and 3 are too large in size; 4 of 4 have the right sign. This missed our marks. Their trends across dopants, and the solution energies, are unchecked.", "The crystals' ionisation energies in HSE06, one-shot or self-consistent, against 9 from photoemission on oxides and GaN: 7% off on average (our mark is 10%), and 3 are too large in size; the changes between them are 71% off (mark 50%), and 24 of 27 go the right way. This missed our marks.", "A search with twice the effort, from another seed, found a lower form, by over 0.05 eV a cell, in 3 of 35 of the dopants' depths that keep their phase. The largest gain was 1.05 eV a cell, or 70% of their mean solution energy.", "In PBEsol, Quantum ESPRESSO's energies for each area differ from VASP's by 1.1% on average, in 82 of our bare films.", "On average over the 83 of our bare TiO2 films that had both, one-shot HSE06 differs from self-consistent HSE06 by 1.2% in the energy for each area, -0.04 eV (-0.4%) in the ionisation energy and +0.40 eV (+10.1%) in the gap.", "All these functionals put the anatase, brookite and α-PbO₂-type crystals under rutile, but calorimetry has the first two 27 and 7 meV per cation over it (Ranade et al., 2002), so comparisons of TiO2's phases are biased against rutile.", "A dopant's own empty level may be further off. One-shot gaps are wider than self-consistent ones by 10% in TiO2, 32% in CeO2, and within 5% of them in our other compounds that had both.", "A doped film often has several nearly tied forms, and which is lowest can change the vacuum's step by 1 eV, or as much as its whole size."], "doubts": ["Some of these results are doubtful; see the notes after them."], "thickness_at_the_crystal's_density_nm": 1.94, "segregation_energy_eV_per_Nd": {"about": "The film's energy with the dopants there, over that with them in its middle.", "in the top layer": {"r²SCAN+rVV10": -0.395, "r²SCAN": -0.234, "PBEsol": -0.204, "LDA": -0.394, "one-shot HSE06": -0.167, "methods_agree_on_the_sign": "yes"}, "in the second layer": {"r²SCAN+rVV10": -0.106, "r²SCAN": -0.002, "PBEsol": -0.018, "LDA": -0.15, "one-shot HSE06": 0.053, "methods_agree_on_the_sign": "no"}}, "about_the_edges": "Against the vacuum beside each face. The film's own edges are its last filled and first empty levels, wherever in the film they lie.", "the_undoped_film's_own_edges_eV": {"r²SCAN+rVV10": {"top": {"ionisation_energy": 7.62, "electron_affinity": 5.25}, "bottom": {"ionisation_energy": 7.62, "electron_affinity": 5.26}, "gap": 2.36}, "one-shot HSE06": {"top": {"ionisation_energy": 8.31, "electron_affinity": 4.34}, "bottom": {"ionisation_energy": 8.31, "electron_affinity": 4.35}, "gap": 3.97}}, "about_the_sites": "Coordinations are Hoppe's effective ones, with their weighted bond lengths, and charges are Bader's. A vacancy's place is the undoped film's O site that is left over when the others are paired with the doped film's anions. Those often move so that two or more sites share the vacancy, and another of them, a few Å away, could then as well have been given.", "with_the_dopants": {"in the top layer": {"search": "PET-MAD relaxed 801 starts, of which 0 left the phase, and r²SCAN+rVV10 relaxed 5. Of PET-MAD's starts, 5 came from the forms that like dopants or hosts take. The others ended +0.11, +0.12, +0.15 and +0.63 eV from this one.", "r²SCAN+rVV10_change_in_the_bonds_far_from_them_A": 0.02, "that_change_in_each_layer_from_the_top_A": [1.3, 0.28, 0.07, 0.03, 0.01, 0.01], "solution_energy_eV_per_Nd": {"r²SCAN+rVV10": 0.315, "r²SCAN": 0.309, "PBEsol": 0.266, "LDA": 0.274, "one-shot HSE06": 0.263, "methods_agree_on_the_sign": "yes"}, "change_from_the_undoped_film_in_the_top's_vacuum_over_the_bottom's_eV": {"r²SCAN+rVV10": 0.08, "r²SCAN": 0.08, "PBEsol": 0.06, "LDA": 0.05}, "the_film's_own_edges_eV": {"r²SCAN+rVV10": {"top": {"ionisation_energy": 7.6, "electron_affinity": 5.38}, "bottom": {"ionisation_energy": 7.51, "electron_affinity": 5.3}, "gap": 2.22}, "one-shot HSE06": {"top": {"ionisation_energy": 8.35, "electron_affinity": 4.46}, "bottom": {"ionisation_energy": 8.26, "electron_affinity": 4.38}, "gap": 3.89}}, "r²SCAN+rVV10_sites": [{"what": "Nd", "depth_under_the_top_layer_A": 0.56, "coordination": 6.9, "bond_A": 2.405, "bader_charge_e": 2.19}, {"what": "Nd", "depth_under_the_top_layer_A": -0.72, "distances_to_those_before_A": [3.69], "coordination": 5.7, "bond_A": 2.398, "bader_charge_e": 2.17}, {"what": "O vacancy", "depth_under_the_top_layer_A": 0.0, "distances_to_those_before_A": [0.7, 3.72]}]}, "in the second layer": {"search": "PET-MAD relaxed 801 starts, of which 0 left the phase, and r²SCAN+rVV10 relaxed 3. Of PET-MAD's starts, 5 came from the forms that like dopants or hosts take. The others ended +0.01 and +0.01 eV from this one.", "r²SCAN+rVV10_change_in_the_bonds_far_from_them_A": 0.02, "that_change_in_each_layer_from_the_top_A": [0.24, 1.11, 0.15, 0.04, 0.02, 0.01], "solution_energy_eV_per_Nd": {"r²SCAN+rVV10": 0.604, "r²SCAN": 0.541, "PBEsol": 0.452, "LDA": 0.518, "one-shot HSE06": 0.483, "methods_agree_on_the_sign": "yes"}, "change_from_the_undoped_film_in_the_top's_vacuum_over_the_bottom's_eV": {"r²SCAN+rVV10": 0.17, "r²SCAN": 0.18, "PBEsol": 0.21, "LDA": 0.22}, "the_film's_own_edges_eV": {"r²SCAN+rVV10": {"top": {"ionisation_energy": 7.8, "electron_affinity": 5.43}, "bottom": {"ionisation_energy": 7.63, "electron_affinity": 5.26}, "gap": 2.38}, "one-shot HSE06": {"top": {"ionisation_energy": 8.49, "electron_affinity": 4.51}, "bottom": {"ionisation_energy": 8.32, "electron_affinity": 4.34}, "gap": 3.98}}, "r²SCAN+rVV10_sites": [{"what": "Nd", "depth_under_the_top_layer_A": 2.47, "coordination": 6.4, "bond_A": 2.393, "bader_charge_e": 2.15}, {"what": "Nd", "depth_under_the_top_layer_A": 4.55, "distances_to_those_before_A": [3.82], "coordination": 6.9, "bond_A": 2.413, "bader_charge_e": 2.2}, {"what": "O vacancy", "depth_under_the_top_layer_A": 3.7, "distances_to_those_before_A": [1.46, 3.2]}]}, "in the middle": {"search": "PET-MAD relaxed 910 starts, of which 10 left the phase, and r²SCAN+rVV10 relaxed 3. Of PET-MAD's starts, 7 came from the forms that like dopants or hosts take. The others ended +0.16 and +0.17 eV from this one.", "r²SCAN+rVV10_change_in_the_bonds_far_from_them_A": 0.04, "that_change_in_each_layer_from_the_top_A": [0.02, 0.05, 0.51, 1.08, 0.13, 0.02], "solution_energy_eV_per_Nd": {"r²SCAN+rVV10": 0.71, "r²SCAN": 0.544, "PBEsol": 0.47, "LDA": 0.668, "one-shot HSE06": 0.43, "methods_agree_on_the_sign": "yes"}, "change_from_the_undoped_film_in_the_top's_vacuum_over_the_bottom's_eV": {"r²SCAN+rVV10": -0.45, "r²SCAN": -0.46, "PBEsol": -0.45, "LDA": -0.45}, "the_film's_own_edges_eV": {"r²SCAN+rVV10": {"top": {"ionisation_energy": 7.42, "electron_affinity": 5.2}, "bottom": {"ionisation_energy": 7.87, "electron_affinity": 5.66}, "gap": 2.22}, "one-shot HSE06": {"top": {"ionisation_energy": 8.12, "electron_affinity": 4.29}, "bottom": {"ionisation_energy": 8.57, "electron_affinity": 4.74}, "gap": 3.83}}, "r²SCAN+rVV10_sites": [{"what": "Nd", "depth_under_the_top_layer_A": 11.49, "coordination": 8.5, "bond_A": 2.483, "bader_charge_e": 2.2}, {"what": "Nd", "depth_under_the_top_layer_A": 7.84, "distances_to_those_before_A": [3.75], "coordination": 5.6, "bond_A": 2.352, "bader_charge_e": 2.19}, {"what": "O vacancy", "depth_under_the_top_layer_A": 10.36, "distances_to_those_before_A": [3.24, 3.66]}]}}, "r²SCAN+rVV10_structure_with_the_dopants_in_the_top_layer": {"cell_A": [[5.901, 0.0, 0.0], [0.0, 6.483, 0.0], [0.0, 0.0, 34.0]], "fractional_positions": {"O": "0.7361 0.3279 0.7936; 0.9684 0.7565 0.7609; 0.5250 0.7441 0.7602; 0.2426 0.3809 0.7263; 0.7803 0.3800 0.7187; 0.5021 0.0224 0.6915; 0.9997 0.0267 0.6902; 0.0127 0.5737 0.6635; 0.4904 0.5730 0.6625; 0.2328 0.2550 0.6373; 0.7615 0.2506 0.6356; 0.2558 0.8626 0.6287; 0.7406 0.8623 0.6276; 0.5075 0.5409 0.5892; 0.9963 0.5562 0.5889; 0.0008 0.0669 0.5718; 0.4999 0.0750 0.5706; 0.2531 0.7611 0.5336; 0.7487 0.7617 0.5330; 0.2493 0.3681 0.5313; 0.7528 0.3675 0.5307; 0.0009 0.0619 0.4962; 0.5005 0.0626 0.4960; 0.5004 0.5683 0.4735; 0.0012 0.5708 0.4735; 0.7505 0.2618 0.4373; 0.2507 0.2617 0.4372; 0.7500 0.8732 0.4365; 0.2515 0.8732 0.4365; 0.5010 0.5667 0.3987; 0.0007 0.5665 0.3986; 0.5008 0.0693 0.3787; 0.0007 0.0689 0.3786; 0.2507 0.7667 0.3402; 0.7507 0.7667 0.3402; 0.2507 0.3700 0.3399; 0.7508 0.3700 0.3399; 0.5007 0.0679 0.3035; 0.0007 0.0680 0.3035; 0.5007 0.5692 0.2814; 0.0007 0.5692 0.2813; 0.2506 0.2572 0.2409; 0.7507 0.2572 0.2409; 0.7507 0.8806 0.2408; 0.2506 0.8807 0.2407; 0.0006 0.5686 0.2064; 0.5006 0.5685 0.2064", "Ti": "0.7517 0.5470 0.7630; 0.0473 0.3132 0.6919; 0.5025 0.0664 0.6412; 0.7310 0.5548 0.6314; 0.9938 0.0260 0.6276; 0.2479 0.5546 0.6200; 0.7434 0.0655 0.5355; 0.2570 0.0652 0.5352; 0.9997 0.5646 0.5296; 0.5022 0.5642 0.5285; 0.0010 0.0667 0.4418; 0.5010 0.0671 0.4399; 0.7524 0.5672 0.4336; 0.2504 0.5672 0.4335; 0.2499 0.0677 0.3447; 0.7517 0.0677 0.3447; 0.5007 0.5679 0.3350; 0.0007 0.5679 0.3348; 0.5007 0.0688 0.2509; 0.0007 0.0688 0.2508; 0.2507 0.5689 0.2376; 0.7506 0.5689 0.2376", "Nd": "0.7349 0.0486 0.7510; 0.2496 0.7496 0.7132"}}, "notes_on_the_results": {"doubts": ["PET-MAD hasn't shown that the film with the dopants in the second layer returns to its phase with the host's own atoms put back, so its values may include a lasting rearrangement of the host.", "PET-MAD hasn't shown that the film with the dopants in the middle returns to its phase with the host's own atoms put back, so its values may include a lasting rearrangement of the host.", "With the dopants in the middle, the film is 1.1 Å thicker than undoped, so the values that count from there include that swelling, and needn't hold for dilute dopants."]}, "run_times": ["a crystal's r²SCAN+rVV10 relaxation in VASP, with steps from PET-MAD, 3 runs (5 to 6 atoms): 218 to 370 s each on 8 vCPUs (AMD EPYC, Intel Xeon).", "a search of the faces with the learned potential PET-MAD, 4 runs (36 to 72 atoms): 146 to 462 s each on 16 vCPUs (AMD EPYC).", "a film's r²SCAN+rVV10 relaxation in VASP, with steps from PET-MAD, 24 runs (36 to 72 atoms): 1,017 to 5,574 s each on 16 vCPUs (AMD EPYC, Intel Xeon).", "a crystal's r²SCAN+rVV10 relaxation in VASP, with steps from PET-MAD, 2 runs (12 to 24 atoms): 394 to 976 s each on 16 vCPUs (AMD EPYC, Intel Xeon).", "a search of the dopants' sites with the learned potential PET-MAD, 12 runs (71 atoms): 296 to 1,676 s each on 32 vCPUs (AMD EPYC, Intel Xeon).", "a search of the dopants' sites with the learned potential PET-MAD, 5 runs (71 atoms): 35 to 253 s each on 8 vCPUs (AMD EPYC, Intel Xeon).", "a film's single points in VASP, in r²SCAN+rVV10, r²SCAN, PBEsol and the LDA, with Bader's charges by critic2, 4 runs (71 to 72 atoms): 1,737 to 3,639 s each on 16 vCPUs (AMD EPYC, Intel Xeon).", "a film's one-shot HSE06 single point in VASP, after one in r²SCAN+rVV10, 4 runs (71 to 72 atoms): 2,162 to 2,703 s each on 16 vCPUs (AMD EPYC, Intel Xeon).", "a crystal's single points in VASP, in r²SCAN+rVV10, r²SCAN, PBEsol and the LDA, with Bader's charges by critic2, 3 runs (5 to 12 atoms): 116 to 170 s each on 8 vCPUs (AMD EPYC, Intel Xeon).", "a crystal's one-shot HSE06 single point in VASP, after one in r²SCAN+rVV10, 3 runs (5 to 12 atoms): 54 to 351 s each on 8 vCPUs (AMD EPYC)."]}